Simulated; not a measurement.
{"formula": "BaAg2MnS4", "space_group": "I222", "property": "phonon spectrum", "method": {"name": "harmonic phonons by finite displacements in r²SCAN", "program": "The DFT code for the forces and phonopy 4.13 for the dynamical matrices, with our own scripts for the force constants, their interpolation and the sums", "known_error": "In our tests on crystals that r²SCAN makes magnetic metals, the highest optical frequency at Γ, without any longitudinal shift, was typically 4% from the measured one and at worst 19% (12 crystals), but it gave a stable ferromagnet (hcp Co) a large imaginary mode in two programs. Those tests had phonopy's usual interpolation, and not this one, which hasn't been tested against measurement. It's least sure for the softest sound waves, which it can make too stiff or too soft, and so for the displacements, above all in layers, chains or molecules."}, "notes": ["The force constants are from frozen waves at 5 distinct wavevectors, on a superlattice that is at least 12 Å across. The softest waves were calculated again with more k-points.", "The electrons are smeared by 0.15 eV, which weakens any anomaly that comes from the Fermi surface.", "The sums over the modes are given whether or not the crystal survives to each temperature, and leave out anharmonicity, thermal expansion, the electrons' part and the spins' part.", "The k-points can move a metal's low modes far: in our tests a denser mesh raised one by half in one metal, and made a large imaginary one real in another.", "An instability that the Fermi surface causes between the calculated wavevectors could be missed, as could a weak one to a uniform strain.", "The Debye temperature is that of a Debye spectrum with the same mean frequency, and can lie far from the usual one, which rests on the sound waves.", "Wavevectors q are in the reciprocal axes of the conventional cell.", "The remaining notes are on the crystal's structure and ground state.", "Without a U, r²SCAN can turn an insulating sulfide or selenide with moments into a metal, as r²SCAN did GaV₄S₈ in our tests, though most such metals had no gap in HSE06 either.", "r²SCAN can give a metal moments that are too large, or that the real one lacks, and can choose the wrong order."], "values": {"has_imaginary_modes": false, "highest_frequency_cm-1": 359, "optical_frequencies_at_gamma_cm-1": [39, 54, 56, 63, 69, 95, 106, 112, 113, 129, 154, 159, 182, 207, 215, 246, 253, 270, 329, 343, 346], "frequencies_at_zone_boundary_cm-1": {"q = (0, 0, 1)": [26, 39, 43, 52, 66, 72, 74, 76, 89, 113, 120, 132, 146, 148, 157, 163, 176, 241, 245, 257, 259, 314, 350, 359], "q = (1/2, 1/2, 0)": [32, 41, 48, 52, 55, 57, 67, 78, 84, 96, 109, 122, 140, 143, 157, 186, 206, 221, 244, 246, 262, 322, 349, 356], "q = (1/2, 0, 1/2)": [33, 35, 44, 55, 58, 58, 78, 79, 87, 92, 105, 112, 128, 152, 152, 176, 204, 218, 243, 250, 269, 321, 348, 352], "q = (0, 1/2, 1/2)": [37, 42, 50, 53, 60, 66, 72, 80, 88, 96, 104, 114, 143, 150, 153, 177, 200, 216, 243, 261, 268, 317, 344, 356]}, "dispersion_cm-1": {"(ζ, 0, 0)": {"ζ = 0": [0, 0, 0, 39, 54, 56, 63, 69, 95, 106, 112, 113, 129, 154, 159, 182, 207, 215, 246, 253, 270, 329, 343, 346], "ζ = 1/4*": [21, 24, 34, 47, 58, 60, 63, 73, 84, 99, 109, 112, 127, 157, 159, 181, 203, 226, 242, 255, 262, 328, 343, 349], "ζ = 1/2*": [38, 39, 43, 45, 58, 65, 68, 82, 82, 94, 110, 113, 127, 154, 159, 177, 208, 217, 244, 250, 264, 323, 346, 354], "ζ = 3/4*": [36, 43, 46, 47, 61, 69, 72, 76, 87, 108, 118, 123, 135, 148, 161, 168, 187, 226, 247, 259, 262, 316, 349, 357], "ζ = 1": [26, 39, 43, 52, 66, 72, 74, 76, 89, 113, 120, 132, 146, 148, 157, 163, 176, 241, 245, 257, 259, 314, 350, 359]}, "(0, ζ, 0)": {"ζ = 0": [0, 0, 0, 39, 54, 56, 63, 69, 95, 106, 112, 113, 129, 154, 159, 182, 207, 215, 246, 253, 270, 329, 343, 346], "ζ = 1/4*": [18, 24, 40, 46, 54, 62, 67, 70, 88, 95, 110, 119, 132, 153, 161, 180, 211, 213, 248, 248, 273, 324, 345, 349], "ζ = 1/2*": [31, 41, 46, 57, 67, 71, 71, 73, 83, 91, 107, 122, 137, 150, 165, 174, 200, 217, 246, 254, 272, 317, 350, 352], "ζ = 3/4*": [37, 43, 46, 54, 62, 66, 75, 76, 90, 105, 121, 122, 143, 146, 163, 167, 184, 227, 252, 258, 261, 314, 352, 356], "ζ = 1": [26, 39, 43, 52, 66, 72, 74, 76, 89, 113, 120, 132, 146, 148, 157, 163, 176, 241, 245, 257, 259, 314, 350, 359]}, "(0, 0, ζ)": {"ζ = 0": [0, 0, 0, 39, 54, 56, 63, 69, 95, 106, 112, 113, 129, 154, 159, 182, 207, 215, 246, 253, 270, 329, 343, 346], "ζ = 1/4*": [16, 18, 33, 40, 54, 58, 67, 70, 95, 106, 109, 114, 131, 153, 158, 179, 197, 226, 246, 252, 268, 326, 346, 346], "ζ = 1/2*": [27, 32, 42, 48, 54, 63, 72, 83, 94, 102, 108, 121, 137, 151, 154, 174, 185, 237, 246, 252, 263, 321, 348, 351], "ζ = 3/4*": [28, 38, 43, 51, 61, 69, 75, 79, 91, 111, 114, 128, 148, 148, 149, 168, 178, 241, 246, 255, 260, 316, 350, 357], "ζ = 1": [26, 39, 43, 52, 66, 72, 74, 76, 89, 113, 120, 132, 146, 148, 157, 163, 176, 241, 245, 257, 259, 314, 350, 359]}}, "density_of_states": {"bin_width_cm-1": 20, "percent_of_modes": [0, 7, 13, 13, 8, 9, 4, 9, 4, 3, 5, 2, 9, 4, 0, 2, 2, 8]}, "mean_frequency_cm-1": 153, "mean_frequency_by_element_cm-1": {"Ag": 77, "Ba": 80, "Mn": 192, "S": 199}, "debye_temperature_of_the_mean_frequency_K": 293, "widest_gap_cm-1": 41, "branch_groups": [{"branches": 21, "range_cm-1": [0, 273], "kinetic_energy_percent": {"S": 48, "Ag": 29, "Ba": 14}}, {"branches": 1, "range_cm-1": [314, 329], "kinetic_energy_percent": {"S": 75, "Mn": 25}}, {"branches": 2, "range_cm-1": [343, 359], "kinetic_energy_percent": {"S": 55, "Mn": 45}}], "zero_point_energy_meV_per_atom": 28.4, "vibrational_free_energy_meV_per_atom": {"50 K": 27, "100 K": 21, "200 K": -4, "298 K": -39, "600 K": -191, "1000 K": -452}, "vibrational_entropy_J_per_K_mol_atoms": {"50 K": 7.1, "100 K": 16.4, "200 K": 30.1, "298 K": 39.2, "600 K": 56.1, "1000 K": 68.7}, "isochoric_heat_capacity_J_per_K_mol_atoms": {"50 K": 10.2, "100 K": 16.9, "200 K": 22.0, "298 K": 23.5, "600 K": 24.6, "1000 K": 24.8}, "isochoric_specific_heat_at_298_K_J_per_g_K": 0.35, "mean_on_site_force_constant_N_per_m": {"Ag": 59, "Ba": 61, "Mn": 170, "S": 88}, "rms_displacement_along_one_axis_at_298_K_Å": {"Ag": 0.161, "Ba": 0.121, "Mn": 0.137, "S": 0.131}, "rms_displacement_along_one_axis_at_0_K_Å": {"Ag": 0.053, "Ba": 0.043, "Mn": 0.053, "S": 0.059}, "rms_displacement_by_axis_at_298_K_Å": {"Ag": {"a": 0.135, "b": 0.137, "c": 0.202}, "Ba": {"a": 0.132, "b": 0.117, "c": 0.113}, "Mn": {"a": 0.181, "b": 0.106, "c": 0.112}, "S": {"a": 0.12, "b": 0.121, "c": 0.15}}}, "structure": {"cell": {"a": 6.328, "b": 7.123, "c": 8.128}, "sites": [["Ag", "4i", 0, 0, 0.3065], ["Ba", "2b", 0.5, 0, 0], ["Mn", "2d", 0, 0.5, 0], ["S", "8k", 0.1797, 0.302, 0.166]], "relaxed_in": "r²SCAN", "starting_structure": "a calculated one from the Alexandria database"}, "ground_state": {"method": "r²SCAN", "program": "dft", "energy_above_hull_meV_per_atom": 70, "magnetic_order": "ferromagnetic"}, "notes_on_the_results": {"notes": ["For the interpolation, each force constant is shared among its pair's periodic images, with weights that fall as the seventh power of their distance, and the shares are then adjusted to meet Born and Huang's conditions of rotational invariance and zero stress. That leaves the modes at the superlattice's own wavevectors as they were calculated.", "The zone's boundary is listed only where a wave doubles the cell. The softest mode there has 47% of its kinetic energy on Ag, 35% on Mn and 16% on S. Mn moves furthest.", "The forces are those of its calculated ferromagnetic order at 0 K.", "The dispersion's lines are in the reciprocal axes of the conventional cell, and run from Γ up to the wave that doubles the primitive cell. A point with * is interpolated, which is least sure for the lowest branches, and can make a real mode imaginary, or an imaginary one real."]}, "run_times": {"this_property": ["r²SCAN single point, 66 runs (spin-polarised): from 26 s (8 atoms, 8×8×8 k-mesh) to 4.7 min (16 atoms, 576 k-points) on 16 vCPUs, summing to 2.0 h.", "phonopy, phonon spectrum and thermal properties from given force constants (8 atoms): 2 s on 4 vCPUs (Intel Xeon).", "phonopy, phonon spectrum and thermal properties from given force constants (8 atoms): 3 s on 1 vCPU (Intel Xeon).", "phonopy, phonon density of states from given force constants (8 atoms): 1 s on 1 vCPU (Intel Xeon).", "phonopy, phonon dispersion from given force constants (8 atoms): 1 s on 1 vCPU (Intel Xeon).", "Together these used 32 vCPU-hours."]}}